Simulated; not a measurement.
{"formula": "CuAsO3", "space_group": "Pmma", "property": "band gap", "method": {"name": "HSE06, without phonons or spin–orbit coupling", "program": "dft", "known_error": "In our tests on nine magnetic oxides of copper, HSE06's gap was always wider than the measured one, by 1.4 eV on average."}, "notes": ["Whether the gap is direct is judged in the zone of the magnetic cell, which is twice as large as the crystal's primitive cell and folds its bands.", "The remaining notes are on the crystal's structure and ground state.", "r²SCAN binds monovalent Cu in oxides too weakly against divalent Cu and the metal, by about 0.1 eV for each Cu atom in our test against measurement. So it makes Cu₂O unstable against CuO and Cu, though the real one is stable.", "Without a U, r²SCAN+rVV10 can turn an insulating oxide or halide with moments into a metal.", "r²SCAN+rVV10 can give a metal moments that are too large, or that the real one lacks, and can choose the wrong order."], "caution": "The crystal's structure or ground state is in some doubt; see the notes after the results.", "values": {"band_gap_eV": 1.08, "gap_type": "indirect, but nearly direct", "least_direct_gap_eV": 1.1, "sizes_of_the_largest_moments_within_atomic_spheres_μB": {"Cu": 0.73, "O": 0.11}}, "structure": {"cell": {"a": 8.278, "b": 6.479, "c": 4.568}, "sites": [["Cu", "4g", 0, 0.2428, 0], ["As", "2e", 0.25, 0, 0.4761], ["As", "2f", 0.25, 0.5, 0.4217], ["O", "4i", 0.0893, 0, 0.2167], ["O", "4j", 0.0836, 0.5, 0.2065], ["O", "4k", 0.25, 0.2904, 0.6393]], "relaxed_in": "r²SCAN+rVV10", "starting_structure": "a calculated one from the Alexandria database"}, "ground_state": {"method": "r²SCAN+rVV10", "program": "dft", "energy_above_hull_meV_per_atom": 122, "band_gap_eV": 0.0, "magnetic_order": "antiferromagnetic"}, "notes_on_the_results": {"notes": ["The structure was relaxed as a metal's, since r²SCAN+rVV10 leaves it no gap.", "The remaining notes are on the crystal's structure and ground state.", "The crystal's relaxation began in space group Pmma with 10 atoms in the primitive cell, and didn't keep that symmetry.", "Against the structure on which the magnetic orders were first compared, the lowest one's relaxation strains the crystal by up to 2.7% and shifts atoms by up to 0.27 Å."]}, "run_times": {"this_property": ["HSE06 single point with band energies, 2 runs (40 atoms, 36 k-points, spin-polarised): 2.3 min (bands at 4 k-points) and 2.4 min (bands at 3 k-points) on 32 vCPUs (AMD EPYC)."]}}